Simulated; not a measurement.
{"formula": "Sr2YFeO5", "space_group": "Cmc2_1", "property": "lattice thermal conductivity", "of": {"temperature_K": 300}, "method": {"name": "the phonons' Boltzmann equation with three-phonon, four-phonon and isotope scattering but none by spins, and wave-like tunnelling between branches, on forces from r²SCAN+U", "program": "The DFT code, phono3py 4.13 and FourPhonon 1.3, with our own scripts for the force constants", "known_error": "In our test of r²SCAN near 300 K on 44 crystals that are bonded in three dimensions, it lay typically 13% above single crystals' measured values and 50% above polycrystals', and one in ten was off by a factor of 2. None of those was a metal or a magnet, or held hydrogen."}, "notes": ["The crystal is taken as perfectly ordered, and any mixing of its elements on one kind of site, as in a solid solution, would usually lower the conductivity, and greatly if their masses differ widely.", "The conductivity is a mean over directions, for the perfect lattice as it is at 0 K, whether or not that survives to this temperature.", "The force constants were fitted to the forces in 40 randomly displaced supercells, with Born charges found by perturbation theory with PBEsol+U, on the crystal as relaxed in that, with a U of 3.5 eV on Fe.", "The strongest bonds set the cubic forces' share, which says little of a loosely held atom.", "The carriers' medians are weighted by the heat that each mode carries, and that of the free path needn't be the product of the other two. These medians follow whichever modes still carry the heat, so more scattering can raise them.", "The carriers' speed along a direction is only its part that way, and the figures that name no direction are of the mean.", "Branches are counted from the lowest at each wavevector.", "The phonons' mesh has 390 wavevectors, and a listed mode's share of the heat is that of all its equivalent wavevectors together. The modes nearest Γ also stand for the longer waves that the mesh misses, so their shares, and those of the lowest frequencies, depend on the mesh.", "Tunnelling between branches is in the conductivity, and is left out of the shares of the heat and of the medians.", "An element's sites are numbered in the order in which the structure lists them.", "The heat capacity and the diffusivity too are the vibrations' alone.", "Wavevectors q are in the reciprocal axes of the conventional cell. After ≡ comes the shortest equivalent one.", "The remaining notes are on the crystal's structure and ground state.", "In our tests on oxides, the gap in r²SCAN with a U missed measured ones by 0.5 eV on average, and was about as often too wide as too narrow.", "r²SCAN+U can choose the wrong magnetic order, or give one to a crystal that really has none."], "values": {"conductivity_W_per_m_K": 3.7, "conductivity_by_axis_W_per_m_K": {"a": 5.7, "b": 3.0, "c": 2.5}, "isotopically_pure_conductivity_W_per_m_K": 3.7, "conductivity_in_100_nm_grains_W_per_m_K": 2.9, "conductivity_by_axis_within_one_100_nm_grain_W_per_m_K": {"a": 4.5, "b": 2.2, "c": 1.9}, "frequency_below_which_heat_is_carried_in_100_nm_grains_cm-1": {"50%": 83, "90%": 237}, "percent_of_heat_by_the_lowest_three_branches_in_100_nm_grains": 44, "lattice_thermal_diffusivity_mm2_per_s": 1.5, "isochoric_heat_capacity_MJ_per_m3_K": 2.4, "heat_carriers": {"median_free_path_nm": 18, "median_speed_km_per_s": 2.6, "median_lifetime_ps": 6.5, "percent_of_heat_capacity_that_carries_half_the_heat": 1.0}, "heat_carriers_along_the_best_direction": {"median_speed_km_per_s": 2.1, "median_lifetime_ps": 3.9, "percent_of_heat_capacity_that_carries_half_the_heat": 1.6}, "heat_carriers_along_the_worst_direction": {"median_speed_km_per_s": 1.9, "median_lifetime_ps": 7.0, "percent_of_heat_capacity_that_carries_half_the_heat": 0.49}, "frequency_below_which_heat_is_carried_cm-1": {"50%": 64, "90%": 194}, "percent_of_heat_by_frequency_cm-1": {"0 to 50": 34, "50 to 100": 33, "100 to 150": 16, "150 to 200": 8, "200 to 250": 3, "250 to 300": 2, "300 to 350": 2, "over 350": 4}, "percent_of_heat_by_branch": {"1": 16, "2": 26, "3": 14, "4": 6, "5": 5, "6": 3, "7 to 54": 31}, "modes_that_carry_the_most_heat": [{"branch": 3, "at": "q = (1/13, 0, 0)", "equivalent_wavevectors": 2, "frequency_cm-1": 50, "speed_km_per_s": 6.4, "lifetime_ps": 17, "percent_of_heat": 3.4}, {"branch": 2, "at": "q = (1/13, 0, 0)", "equivalent_wavevectors": 2, "frequency_cm-1": 27, "speed_km_per_s": 3.5, "lifetime_ps": 55, "percent_of_heat": 3.2}, {"branch": 2, "at": "q = (0, 1/3, 0)", "equivalent_wavevectors": 2, "frequency_cm-1": 28, "speed_km_per_s": 3.5, "lifetime_ps": 53, "percent_of_heat": 3.2}, {"branch": 2, "at": "q = (1/13, 0, 1/5)", "equivalent_wavevectors": 4, "frequency_cm-1": 32, "speed_km_per_s": 3.1, "lifetime_ps": 32, "percent_of_heat": 2.4}, {"branch": 3, "at": "q = (0, 1/3, 0)", "equivalent_wavevectors": 2, "frequency_cm-1": 47, "speed_km_per_s": 5.6, "lifetime_ps": 14, "percent_of_heat": 2.3}, {"branch": 2, "at": "q = (1/13, 1/3, 1/5)", "equivalent_wavevectors": 8, "frequency_cm-1": 43, "speed_km_per_s": 3.3, "lifetime_ps": 15, "percent_of_heat": 2.2}, {"branch": 2, "at": "q = (1/13, 1/3, 0)", "equivalent_wavevectors": 4, "frequency_cm-1": 40, "speed_km_per_s": 3.5, "lifetime_ps": 22, "percent_of_heat": 2.1}, {"branch": 2, "at": "q = (0, 1/3, 1/5)", "equivalent_wavevectors": 4, "frequency_cm-1": 34, "speed_km_per_s": 3.3, "lifetime_ps": 22, "percent_of_heat": 1.9}], "heat_capacity_weighted_anharmonic_linewidth_percent_of_frequency": 2.3, "cubic_forces_at_classical_thermal_displacements_percent_of_harmonic": 17, "four_phonon_percent_of_heat_carrying_phonons_scattering": 10, "tunnelling_percent_of_conductivity": 10}, "structure": {"cell": {"a": 3.4, "b": 14.204, "c": 10.716}, "sites": [["Sr", "4a", 0, 0.1167, 0], ["Sr", "4a", 0, 0.1332, 0.4207], ["Y", "4a", 0, 0.2146, 0.7026], ["Fe", "4a", 0, 0.4947, 0.2358], ["O", "4a", 0, 0.0491, 0.6752], ["O", "4a", 0, 0.2881, 0.0621], ["O", "4a", 0, 0.3, 0.3394], ["O", "4a", 0, 0.3741, 0.6964], ["O", "4a", 0, 0.4979, 0.9098]], "relaxed_in": "r²SCAN+U (U = 2.5 eV on Fe)", "starting_structure": "a calculated one from the Alexandria database"}, "ground_state": {"method": "r²SCAN+U", "program": "dft", "energy_above_hull_meV_per_atom": 47, "magnetic_order": "antiferromagnetic"}, "notes_on_the_results": {"notes": ["The forces are those of the antiferromagnetic state that was calculated, at 0 K. Its spins then have less symmetry than the crystal, so the fit averages the force constants over their domains, and misses the harmonic forces by 0.3%. Heat that the spins carry is left out, and so is their scattering of phonons. That scattering would lower the lattice's part, above all where the spins are disordered. In our test at 300 K, MnF₂, MnO and MnTe, and NiO and Fe₂O₃ with a U, came out at 0.7 to 1.4 times their measured conductivities, but Cr₂O₃ at 3.4 times.", "The conductivity would be 11% higher without four-phonon scattering, and 1% lower in the relaxation-time approximation.", "Our own correction for the longest sound waves, which phono3py's mesh samples poorly, gives 13% of the conductivity.", "The grains' walls are taken to scatter every phonon. The conductivity in grains includes 0.36 W/(m K) of tunnelling, which was calculated again with the walls' scattering added to the modes' widths. The values by axis within one grain include tunnelling.", "Tunnelling isn't calculated again for the mean values without four-phonon scattering and with one isotope of each element, but is held at 0.35 W/(m K).", "By the fitted force constants, the lowest optical mode at Γ is 60 cm⁻¹, with 57% of its kinetic energy on Sr (40% on Sr2 and 17% on Sr1), 19% on Y and 16% on O; and the lowest mode of the waves that double the cell, at the zone-boundary point q = (1, 0, 0) ≡ (0, 1, 0), is 42 cm⁻¹, moving the atoms mostly along c, with 57% of its kinetic energy on Sr (48% on Sr2), 28% on Y and 12% on O. A mode can be low because its atoms are heavy, so these shares needn't show which atom is held most loosely.", "A separate calculation of its harmonic spectrum, by frozen waves, found no imaginary mode at its own wavevectors."]}, "run_times": {"this_property": ["Drawing of randomly displaced supercells: 2 s on 4 vCPUs (Intel Xeon).", "r²SCAN+U single point, 44 runs (spin-polarised): from 20 s (108 atoms, 2 k-points) to 2.5 min (180 atoms, 6 k-points) on 16 vCPUs (AMD EPYC), summing to 34 min.", "PBEsol+U single point (36 atoms, 20 k-points, spin-polarised): 37 s on 4 vCPUs (AMD EPYC).", "PBEsol+U single point (36 atoms, 90 k-points, spin-polarised): 53 s on 16 vCPUs (AMD EPYC).", "PBEsol+U relaxation (36 atoms, 20 k-points, spin-polarised, 7 steps): 30 s on 16 vCPUs (AMD EPYC).", "PBEsol+U single point with band energies, 2 runs (36 atoms, 90 k-points, spin-polarised): 63 s (bands at 15 k-points) and 1.8 min (bands at 64 k-points) on 16 vCPUs (AMD EPYC).", "PBEsol+U DFPT permittivity and Born charges with their ground state (36 atoms, 36 k-points, further k-points of its own for the field's response, spin-polarised): 2.6 min on 16 vCPUs (AMD EPYC).", "phono3py and FourPhonon, phonon Boltzmann transport with three-phonon scattering and randomly sampled four-phonon processes, after a fit of force constants to given forces (18 atoms, 390 three-phonon q-points): 5.2 min on 16 vCPUs (AMD EPYC).", "Together these used 12 vCPU-hours."]}}